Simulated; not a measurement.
{"formula": "LiAgCl2", "space_group": "I-42d", "property": "refractive index and optical absorption", "method": {"name": "r²SCAN by independent particles, moved to HSE06's gap, without excitons, local fields, phonons or spin–orbit coupling", "program": "dft", "known_error": "In our tests on 54 crystals with direct gaps over 1.2 eV, it missed the refractive index measured below the gap by 3% on average, while Abbe numbers were about a quarter too high, and absorption near the edge was often only half the measured."}, "notes": ["The onsets rest on HSE06's gap, which is too narrow in such halides, and leave out excitons, which lower a real edge and so take back part of that error. In our tests on five, that gap lay from 1.5 eV under the measured edge of absorption to 0.3 above it.", "The remaining notes are on the crystal's structure and ground state.", "r²SCAN puts Cu's and Ag's filled d levels too high, so such a compound's gap is typically 1 to 2 eV too narrow, and can close."], "caution": "Some of these results are doubtful; see the notes after them.", "values": {"refractive_index_at_long_wavelengths": 1.72, "electronic_permittivity": 2.96, "refractive_index_at_589_nm": 1.75, "refractive_index_at_589_nm_by_polarisation": {"across c": 1.75, "along c": 1.74}, "birefringence_at_long_wavelengths": 0.016, "birefringence_at_589_nm": 0.017, "abbe_number": 37, "onset_of_direct_absorption_at_1_per_μm_eV": 4.27, "onset_above_band_gap_eV": 0.16, "onset_of_direct_absorption_at_10_per_μm_eV": 5.93, "direct_absorption_at_589_nm_per_μm": 0, "efficiency_of_an_ideal_solar_cell_0.5_μm_thick_by_direct_absorption_percent": 0.0}, "structure": {"cell": {"a": 5.793, "c": 11.072}, "sites": [["Li", "4a", 0, 0, 0], ["Ag", "4b", 0, 0, 0.5], ["Cl", "8d", 0.2148, 0.25, 0.125]], "relaxed_in": "r²SCAN", "starting_structure": "a calculated one from the Open Quantum Materials Database"}, "ground_state": {"method": "r²SCAN", "program": "dft", "energy_above_hull_meV_per_atom": 24, "magnetic_order": "none"}, "notes_on_the_results": {"notes": ["Every transition is moved up by 1.05 eV, which makes the least direct gap 4.11 eV, as in HSE06. That is also its band gap.", "The transition across r²SCAN's least direct gap, at Γ, is weak: its Kane energy 2|p|²/m is 0.59 eV, as a mean over polarisations (0.00 across c and 1.8 along c). The first transition at that point whose mean Kane energy is 1 eV or more lies 0.20 eV higher.", "Some polarisation reaches 1 per μm at 4.13 eV, and at 4.33 eV all of them do, a spread of 0.19 eV. By axis, it is first reached at 4.33 eV across c and 4.13 eV along c.", "Up to 11 eV, the mean ε₂, smoothed by 0.1 eV, has peaks of 0.81 at 6.2 eV and 4.4 at 9.2 eV.", "Spin–orbit coupling, which is left out, narrows the band gap by 0.05 eV, and may move the onsets by as much."]}, "run_times": {"this_property": ["HSE06 single point with band energies (8 atoms, 32 k-points, bands at 2 k-points): 11 s on 16 vCPUs (AMD EPYC).", "r²SCAN single point with independent-particle optics (8 atoms, 5×5×5 k-mesh, 71 bands, k·p interpolation between the k-points): 40 s on 4 vCPUs (AMD EPYC).", "r²SCAN single point with independent-particle optics (8 atoms, 5×5×5 k-mesh, 1 k-point for the optics, 17 empty bands): 15 s on 4 vCPUs (AMD EPYC).", "Together these used 6.6 vCPU-minutes."]}}